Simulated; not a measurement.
{"material": "amorphous Si₅₁Ba₃₁Ge₁₁B₇ oxide", "nominal_atomic_percent": {"B": 2.64, "Ba": 11.68, "Ge": 4.14, "O": 62.34, "Si": 19.21}, "how_its_cells_were_made": "The learned potential PET-MAD-S 1.6 cooled 6 melts of about 99 atoms (starting temperature 4200 to 4500 K) at 110 to 120 K/ps, with its pressure corrected to DFT's, to 45% of their starting temperature, and then to 300 K in a few ps. VASP, in r²SCAN+rVV10 without spin, then relaxed each glass's atoms and volume at 0 K. Springs kept the hot anions from pairing. So fast a quench leaves more disorder than a real glass has, and the composition may really crystallise or unmix.", "cell": "Number 5 of 6. One cell's values scatter about the glass's.", "atoms_in_the_cell": {"B": 2, "Ba": 12, "Ge": 4, "O": 61, "Si": 19}, "structure": {"method": "A learned potential's quench, last relaxed in r²SCAN+rVV10 by our DFT code.", "cubic_cell_side_angstrom": 11.574, "positions_angstrom": {"B": [[8.64, 4.72, 2.27], [2.46, 3.94, 0.51]], "Ba": [[0.01, 10.48, 10.77], [9.95, 3.49, 10.96], [4.36, 9.34, 0.11], [0.11, 5.94, 2.0], [8.17, 3.26, 7.09], [6.56, 6.8, 3.66], [1.88, 2.58, 8.69], [2.07, 7.59, 5.57], [10.68, 1.88, 3.23], [5.74, 9.57, 7.02], [9.21, 7.67, 7.51], [8.67, 7.88, 0.47]], "Ge": [[2.47, 6.39, 9.79], [4.16, 1.66, 0.8], [4.16, 4.4, 5.27], [6.03, 3.26, 3.13]], "O": [[9.0, 0.53, 7.96], [3.31, 4.97, 0.93], [10.72, 10.01, 3.81], [6.62, 2.21, 4.42], [4.85, 4.44, 3.63], [9.87, 0.9, 0.84], [5.58, 10.2, 2.43], [7.63, 10.81, 0.94], [2.26, 1.18, 3.8], [10.29, 6.01, 11.23], [2.65, 0.6, 6.45], [2.55, 9.81, 7.42], [2.26, 9.63, 10.2], [7.28, 4.33, 2.63], [7.85, 9.69, 8.44], [5.25, 6.92, 1.37], [2.46, 4.82, 4.71], [10.43, 8.29, 9.92], [5.34, 2.13, 1.99], [4.55, 9.25, 9.1], [0.95, 10.88, 2.25], [1.26, 2.65, 5.7], [6.59, 7.0, 6.73], [6.68, 0.38, 9.15], [0.63, 10.71, 5.84], [3.14, 2.78, 11.56], [5.66, 4.94, 11.2], [11.16, 8.28, 5.91], [3.17, 10.3, 3.48], [9.65, 5.17, 6.89], [5.02, 0.77, 11.13], [3.16, 0.36, 1.43], [7.54, 1.61, 11.28], [10.87, 9.02, 1.3], [8.92, 11.17, 10.37], [8.82, 6.05, 2.32], [9.61, 1.48, 5.54], [5.95, 4.4, 6.08], [0.71, 5.02, 6.6], [7.36, 0.24, 6.04], [3.88, 2.65, 5.54], [7.83, 8.89, 2.77], [5.74, 2.82, 9.63], [1.07, 8.26, 3.17], [5.58, 5.28, 8.57], [5.24, 11.42, 4.67], [9.52, 3.78, 1.92], [4.12, 5.89, 6.34], [2.53, 4.76, 9.39], [7.6, 11.55, 3.44], [11.54, 4.26, 4.05], [1.1, 6.93, 10.77], [3.85, 6.88, 10.8], [11.26, 6.18, 8.68], [2.56, 7.55, 8.45], [4.9, 8.75, 4.65], [1.14, 3.91, 0.62], [11.05, 3.51, 8.48], [7.84, 4.36, 9.62], [0.88, 0.12, 8.4], [9.56, 10.34, 6.09]], "Si": [[1.02, 4.22, 5.21], [4.73, 10.08, 3.84], [6.24, 1.44, 10.28], [8.54, 0.38, 0.19], [9.01, 0.26, 6.34], [6.68, 0.61, 4.61], [11.15, 6.87, 10.17], [8.12, 11.14, 8.95], [2.55, 1.74, 5.32], [10.94, 9.76, 5.39], [7.25, 10.3, 2.44], [2.97, 9.1, 8.87], [2.35, 11.49, 2.77], [6.26, 4.42, 9.78], [1.57, 11.1, 7.11], [5.64, 5.74, 7.01], [4.55, 5.9, 0.36], [0.12, 9.41, 2.62], [11.02, 4.9, 7.67]]}}, "density": {"method": "The volume that VASP's r²SCAN+rVV10 gave after the learned potential's quench.", "known_error": "It was 4% from the measured density (root mean square) in 45 oxide glasses and dense films.", "g_per_cm3": 3.72}, "thermal_conductivity": {"method": "Calculated by the harmonic theory of Allen and Feldman, in r²SCAN+rVV10 without spin, by our plane-wave PAW DFT code. That relaxed the cell's atoms again at its volume, to 0.003 eV/Å, and found its force constants by perturbation theory, at 500 eV and Γ. They were interpolated to 4×4×4 wavevectors, with the long-ranged forces of the Born charges. A mode's diffusivity sums its couplings to the others by the heat flux, and we gave that sum's delta function a Gaussian's standard deviation of 1.2 meV, which is four spacings of the lower half of the modes. The modes have Bose–Einstein statistics, and the structure is frozen at every temperature. Anharmonicity, the long free paths of sound waves, any electrons' heat and a film's interfaces are left out.", "known_error": "It usually reads low, and it failed its check on films. For about 55 bulk oxide glasses at room temperature, it gave a median 0.8 of the measured value, and 0.65 to 1.1 for eight in ten. About a quarter of those were measured as diffusivities, which we multiplied by our own heat capacities. For 19 oxide and nitride films the median was 0.8 too, but that range was 0.5 to 1.6, and it predicted the changes between one laboratory's films no better than assuming none. In–Zn and In–Ga–Zn oxides read 0.45 to 0.75, and no oxide of Hf or Zr could be checked. Other temperatures are nearly unchecked, and the cold values can be much lower still, as Si₃N₄'s was at 100 K.", "at_300_k_w_per_m_k": 0.475, "along_x_y_and_z_at_300_k_w_per_m_k": [0.461, 0.443, 0.522], "by_temperature_w_per_m_k": {"100 K": 0.293, "150 K": 0.365, "200 K": 0.413, "250 K": 0.448, "300 K": 0.475, "400 K": 0.515, "500 K": 0.541, "600 K": 0.559}}, "dielectric_response": {"method": "Perturbation theory in r²SCAN+rVV10 by our DFT code, on a shifted 2×2×2 mesh, with the ions' part from the harmonic modes at Γ. One soft mode can dominate that part in a cell.", "known_error": "These weren't themselves checked against measurements. In 356 oxide cells both constants were a median 2% above those of a method in VASP, whose static constant erred by about 25% against measured oxides. That one was 1.6 to 1.8 times too high for five of nine films with much La or Zr, and only 0.4 to 0.6 of the four highest measured constants, those of Nb₂O₅, SrTa₂O₆, LaLuO₃ and a bismuth borate.", "electronic_dielectric_constant": 2.64, "static_dielectric_constant": 7.98, "mean_born_charges_e": {"B": 2.16, "Ba": 2.62, "Ge": 3.32, "O": -1.77, "Si": 3.09}}, "run_times": ["r²SCAN+rVV10 relaxation, perturbation theory with a field and Allen–Feldman sums in our DFT code (98 atoms): 467 s on 16 vCPUs (AMD EPYC)."]}